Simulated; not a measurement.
{"formula": "YCo9Ge4", "space_group": "I4/mcm", "property": "relaxed structure and formation energy", "method": {"name": "r²SCAN", "program": "dft", "known_error": "On magnetic metals in our tests, it missed measured formation enthalpies by 0.08 eV per atom and volumes by 2% on average. Its competing phases and elements may have used any of our builds. Put on one zero, their energies agreed within 0.13 meV per atom in nine of ten, but about one magnetic run in fifty ended in another state."}, "notes": ["A learned potential took the relaxation's first steps, and DFT finished it. No distortion of lower symmetry was looked for, except any that an order of spins or orbitals brings, so the crystal may be unstable against one.", "The hull is built from a list of measured and predicted phases of these elements, in the same method. Most of those were relaxed by a learned potential and then loosely by DFT, which in a few left the potential's cell as it was.", "In our tests the cohesive energies of 22 transition metals missed by 0.4 eV per atom on average, and a compound carries its elements' errors in proportion.", "The states at the Fermi level are averaged over about 0.1 eV.", "A label such as Co1 counts that element's sites, in the structure's order.", "The formation energy is relative to hcp Y (ferromagnetic in r²SCAN, unlike the real metal; the moments lower that metal by about 40 meV per Y atom), ferromagnetic fcc Co (lower in r²SCAN than its usual form) and diamond Ge.", "Our list of phases has no other structure of this formula, so none was compared.", "r²SCAN puts the magnetic metals Cr, Fe and Co too low in energy beside many of their compounds, so one that has been made can seem unstable, most of all where that element is among its competing phases. In our tests, the formation energies of CoSb, Co₂P, Zr₂Co, HfCo₂, FeGe, FeSi and Cr₃Si lay about 0.1 to 0.2 eV per atom above measured ones, but those of Pt's alloys with Cr or Fe (CrPt₃, FePt, FePt₃ and Fe₃Pt) lay about as far below.", "r²SCAN can give a metal moments that are too large, or that the real one lacks, and can choose the wrong order."], "caution": "Some of these results are doubtful; see the notes after them.", "structure": {"cell": {"a": 7.798, "c": 11.93}, "sites": [["Y", "4a", 0, 0, 0.25], ["Co", "4d", 0, 0.5, 0], ["Co", "16k", 0.0649, 0.1972, 0], ["Co", "16l", 0.1237, 0.6237, 0.3225], ["Ge", "16l", 0.1718, 0.6718, 0.1295]], "relaxed_in": "r²SCAN", "before_relaxation": {"source": "a guess, made by putting other elements into another crystal's structure, and relaxing or resizing it with learned potentials", "space_group": "I4/mcm", "cell": {"a": 7.817, "c": 11.77}, "sites": [["Y", "4a", 0, 0, 0.25], ["Co", "4d", 0, 0.5, 0], ["Co", "16k", 0.0638, 0.1959, 0], ["Co", "16l", 0.1235, 0.6235, 0.3224], ["Ge", "16l", 0.172, 0.672, 0.1276]]}}, "values": {"formation_energy_eV_per_atom": -0.175, "energy_above_hull_meV_per_atom": 53, "cohesive_energy_eV_per_atom": 4.62, "band_gap_eV": 0.0, "states_at_fermi_level_per_eV_per_atom": 0.59, "unenhanced_sommerfeld_coefficient_mJ_per_K2_per_mol_of_atoms": 1.4, "density_g_per_cm3": 8.33, "volume_Å3_per_atom": 12.95, "magnetic_order": "ferromagnetic", "kind_of_order_is_decided_in_this_method": false, "net_moment_μB_per_formula_unit": 11.8, "dimensions_of_bonding": 3, "is_polar": false, "nearest_neighbours_Å": {"Co–Co": 2.29, "Co–Ge": 2.33, "Y–Co": 3.21}, "neighbours": {"Y": "16 Co (8 at 3.21 and 8 at 3.39 Å) and 8 Ge at 3.23 Å", "Co1": "8 Co (4 at 2.41 and 4 at 2.52 Å) and 4 Ge at 2.45 Å [icosahedron]", "Co2": "6 Co at 2.29 to 2.62 Å, 4 Ge (2 at 2.58 and 2 at 2.62 Å) and 2 Y at 3.39 Å [1 more Co at 3.24 Å]", "Co3": "4 Ge (1 at 2.33, 1 at 2.36 and 2 at 2.40 Å), 6 Co at 2.52 to 2.73 Å and 2 Y at 3.21 Å", "Ge": "9 Co at 2.33 to 2.62 Å, 1 Ge at 3.09 Å and 2 Y at 3.23 Å"}, "lowest_mixture_of_other_formulas": [{"formula": "YCo2Ge2", "space_group": "I4/mmm", "share_of_atoms": 0.357, "formation_energy_eV_per_atom": -0.557, "structure_is_from": "the Materials Project"}, {"formula": "Co", "share_of_atoms": 0.357}, {"formula": "CoGe", "space_group": "Pnma", "share_of_atoms": 0.286, "formation_energy_eV_per_atom": -0.104, "structure_is_by_analogy": true}], "energy_above_that_mixture_meV_per_atom": 53}, "notes_on_the_results": {"notes": ["The relaxed crystal is itself among the listed phases, one built by analogy with a form of YCo₉Si₄.", "The magnetic order is undecided, since the lowest states are too close to rank with confidence."]}, "run_times": {"relaxation_and_ground_state": ["The learned potential PET-OMat, first guess at the structure, which DFT may not use (28 atoms): 11 s on 4 vCPUs (AMD EPYC).", "r²SCAN single point, 2 runs (28 atoms): 27 s (5×5×5 k-mesh, light settings) and 42 s (3×3×3 k-mesh, spin-polarised) on 4 vCPUs (Intel Xeon).", "r²SCAN single point, 25 runs (spin-polarised): from 27 s (28 atoms, 5×5×5 k-mesh, light settings) to 8.2 min (112 atoms, 100 k-points) on 16 vCPUs (Intel Xeon), summing to 43 min.", "r²SCAN relaxation, 5 runs (spin-polarised): from 72 s (28 atoms, 5×5×5 k-mesh, 5 steps) to 12 min (112 atoms, 32 k-points, 9 steps) on 16 vCPUs (Intel Xeon), summing to 24 min.", "r²SCAN single point with band energies (28 atoms, 300 k-points, bands at 70 k-points, spin-polarised): 2.1 min on 16 vCPUs (Intel Xeon).", "Together these used 19 vCPU-hours."]}}